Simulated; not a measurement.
{"formula": "TaW2Se2S4", "space_group": "P3m1", "property": "orbital make-up of the electronic states", "method": {"name": "r²SCAN+rVV10, with Löwdin's projections of the states", "program": "our DFT code", "known_error": "In our tests on 61 crystals, our DFT code and VASP agreed within 0.05 eV on a centre and 1 point on a share nine times in ten, but another choice of orbitals often changes a share by 10 to 60% of itself, and typically moves a centre by 0.1 eV, or by 0.3 for an early metal's d and 0.7 for a metal's p."}, "notes": ["Our DFT code projects the states on free atoms' orbitals, made orthogonal by Löwdin's method, and our own script averages over energy, so counts and shares are approximate.", "A shell's centre is the mean energy of the middle 80% of its filled states, over all its element's atoms, and its marks are the means around their 10% and 90% points. Its count includes its share of the bonds, so a formally empty shell has one too.", "Energies are from the Fermi level, and states are counted down to −17 eV. A shell may have gaps between its marks, so its centre is a mean and needn't be a level. Weight in a distant band can pull a mark far out, and the centre too.", "Densities of states are of both spins, and are converged to about 5%, except beside narrow peaks and in dips. Those at the Fermi level are averaged over about 0.1 eV, so beside a steep edge they take in its tail.", "The rest of the states lies in shells that aren't named, such as most elements' outer s, or in no orbital, as between the atoms. Most metals' empty p shells aren't projected on, so their neighbours' counts and shares take in part of that weight.", "These states are calculated without spin–orbit coupling, which would split Se 4p, Ta 5d and W 5d.", "The remaining notes are on the crystal's structure and ground state.", "The magnetic orders were compared without spin–orbit coupling, which is strong on Ta, and can change which is lowest.", "r²SCAN+rVV10 can give a metal moments that are too large, or that the real one lacks, and can choose the wrong order."], "caution": "The crystal's structure or ground state is in some doubt; see the notes after the results.", "values": {"filled_shells": {"Ta 5d": {"electrons_per_atom": 4.0, "centre_eV": -2.99, "lower_mark_eV": null, "upper_mark_eV": -0.5}, "W 5d": {"electrons_per_atom": 4.9, "centre_eV": -3.96, "lower_mark_eV": null, "upper_mark_eV": -1.3}, "Se 4p": {"electrons_per_atom": 4.3, "centre_eV": -3.11, "lower_mark_eV": -5.5, "upper_mark_eV": -0.9}, "S 3p": {"electrons_per_atom": 4.3, "centre_eV": -4.28, "lower_mark_eV": -6.7, "upper_mark_eV": -2.1}}, "states_at_the_fermi_level_per_eV_per_atom": 0.13, "mean_states_per_eV_per_atom_in_ranges_from_the_fermi_level": {"−1.5 to 0 eV": 0.37, "−0.3 to 0 eV": 0.15, "0 to 0.3 eV": 0.14, "0 to 1.5 eV": 0.14}, "shares_at_the_fermi_level_percent": {"Ta 5d": 61, "Se 4p": 27, "W 5d": 3, "S 3p": 2, "the rest": 7}, "states_at_the_fermi_level_per_eV_per_atom_of_its_element": {"Ta 5d": 0.74, "W 5d": 0.017, "Se 4p": 0.17, "S 3p": 0.006}}, "structure": {"cell": {"a": 3.258, "c": 19.56}, "sites": [["Ta", "1a", 0, 0, 0], ["W", "1a", 0, 0, 0.3564], ["W", "1b", "1/3", "2/3", 0.6723], ["Se", "1b", "1/3", "2/3", 0.0887], ["Se", "1b", "1/3", "2/3", 0.9114], ["S", "1a", 0, 0, 0.5939], ["S", "1a", 0, 0, 0.7507], ["S", "1b", "1/3", "2/3", 0.2781], ["S", "1b", "1/3", "2/3", 0.4349]], "relaxed_in": "r²SCAN+rVV10", "starting_structure": "a calculated one from the Alexandria database"}, "ground_state": {"method": "r²SCAN+rVV10", "program": "our DFT code", "energy_above_hull_meV_per_atom": 62, "magnetic_order": "ferromagnetic", "kind_of_order_is_decided_in_this_method": false}, "notes_on_the_results": {"notes": ["Part of Ta 5d lies far down, among the s bands, which pull its lower mark down to −9.1 eV, so that isn't given as a value.", "Part of W 5d lies far down, among the s bands, which pull its lower mark down to −9.5 eV, so that isn't given as a value.", "Within 1.5 eV of the Fermi level the density of states, per eV and atom and averaged over about 0.1 eV, is highest (0.83) at the lower end of that range. Within 1.5 eV of the Fermi level it is lowest (0.081) at +0.75 eV.", "The remaining notes are on the crystal's structure and ground state.", "The magnetic order is undecided, since the lowest states are too close to rank with confidence."]}, "run_times": {"this_property": ["Our DFT code, r²SCAN+rVV10 single point with density of states (9 atoms, 507 k-points, 2,116-point k-mesh for the density of states, spin-polarised): 95 s on 16 vCPUs (AMD EPYC)."]}}